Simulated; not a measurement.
{"formula": "LiLuIn2F6", "space_group": "Fm-3m", "property": "spin–orbit splittings at the band edges", "method": {"name": "r²SCAN with spin–orbit coupling", "program": "dft", "known_error": "In our tests on 11 semiconductors with no atom heavier than tellurium, r²SCAN's split-off energies were typically 5% under the measured ones (in Carrier and Wei, arXiv:cond-mat/0403409), while its gaps are usually too narrow, and its spin splittings have had only one test against measurement (Sakano et al., arXiv:1205.3005)."}, "notes": ["The bands, and so the gap, were made self-consistent with spin–orbit coupling, with no atom moved.", "The crystal has an inversion, which with time reversal keeps every level twofold, so no band's spins are split.", "r²SCAN puts lutetium's filled 4f level too high, so it may form the valence top here or mix into it, where a real crystal's doesn't.", "The remaining notes are on the crystal's structure and ground state.", "The gap of a halide in r²SCAN is typically 25 to 35% too narrow, by our tests."], "structure": {"cell": {"a": 8.451}, "sites": [["Li", "4a", 0, 0, 0], ["Lu", "4b", 0.5, 0.5, 0.5], ["In", "8c", 0.25, 0.25, 0.25], ["F", "24e", 0.2472, 0, 0]], "relaxed_in": "r²SCAN", "starting_structure": "a calculated one from the Open Quantum Materials Database"}, "values": {"r²SCAN_gap_without_the_coupling_eV": 3.41, "r²SCAN_gap_with_the_coupling_eV": 3.39, "valence_top_at": "X", "conduction_bottom_at": "X", "valence_spin_splitting_meV": 0, "valence_spin_splitting_coefficient_α_eV_Å": 0, "conduction_spin_splitting_meV": 0, "conduction_spin_splitting_coefficient_α_eV_Å": 0}, "ground_state": {"method": "r²SCAN", "program": "dft", "energy_above_hull_meV_per_atom": 144, "magnetic_order": "none"}, "notes_on_the_results": {"notes": ["Without the coupling, neither edge is a threefold level that lies clear of the other bands, so no split-off energy is given."]}, "run_times": {"this_property": ["r²SCAN+SOC single point with band energies (10 atoms, 4×4×4 k-mesh, with a search for the band edges over many further k-points): 8 s on 16 vCPUs (Intel Xeon)."]}}